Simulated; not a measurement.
{"formula": "CsAuC2", "space_group": "P4/mmm", "property": "band gap", "method": {"name": "HSE06, without phonons or spin–orbit coupling, but for the values that name the coupling", "program": "dft", "known_error": "In our tests on 150 semiconductors to which it gave 1 to 4 eV, HSE06 missed the measured gap by 0.3 eV on average, and was up to about 1 eV too narrow in ionic ones."}, "notes": ["The change that spin–orbit coupling makes to the gap is from HSE06 made self-consistent with it.", "In our tests on 16 gaps under 4 eV, HSE06 with the coupling was 0.2 eV narrower than measured on average, and it can be 1 eV narrower in an ionic crystal."], "values": {"band_gap_eV": 2.78, "gap_type": "direct", "valence_top_at": "A", "conduction_bottom_at": "A", "least_direct_gap_eV": 2.78, "band_gap_with_spin_orbit_eV": 2.44, "gap_type_with_spin_orbit": "indirect", "least_direct_gap_with_spin_orbit_eV": 2.48}, "structure": {"cell": {"a": 4.787, "c": 5.191}, "sites": [["Cs", "1a", 0, 0, 0], ["Au", "1d", 0.5, 0.5, 0.5], ["C", "2h", 0.5, 0.5, 0.1194]], "relaxed_in": "r²SCAN", "starting_structure": "a calculated one from the Materials Project"}, "ground_state": {"method": "r²SCAN", "program": "dft", "energy_above_hull_meV_per_atom": 314, "band_gap_eV": 2.07, "band_gap_with_spin_orbit_eV": 1.71, "magnetic_order": "none"}, "run_times": {"this_property": ["HSE06 single point with band energies (4 atoms, 5×5×5 k-mesh, bands at 5 k-points): 12 s on 16 vCPUs (Intel Xeon).", "HSE06 single point (4 atoms, 32 k-points): 13 s on 16 vCPUs (Intel Xeon).", "HSE06+SOC single point (4 atoms, 32 k-points): 36 s on 16 vCPUs (Intel Xeon).", "Together these used 16 vCPU-minutes."]}}